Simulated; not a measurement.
{"formula": "ScAl3N4", "space_group": "Cm", "property": "spontaneous polarisation and its reversal", "method": {"name": "r²SCAN, by the Berry phase along a path from a relaxed non-polar structure, at 0 K", "program": "The DFT code, with our own scripts for that structure, the path, the branch and the barrier", "known_error": "In our tests on 22 ferroelectric phases, the polarisation at 0 K was typically 28% from the one measured at finite temperature and usually too high, by half or more in all five with barriers under 5 meV per atom. At worst it was 6.6 times the measured one in SrBi₂Ta₂O₉ and 3.5 times in Sn₂P₂S₆, or 1.9 and 2.3 times other published values, which we took up only after seeing those misses. No measurement tests the barrier or the field."}, "notes": ["The polarisation is the change from the reference, a non-polar structure halfway to the reversed crystal, on the one branch that the Berry phase follows over 7 points of a path from there to the crystal, which are interpolated and not relaxed. It is the charge that this route carries, and one that moves other atoms, or turns whole molecules, can give another size or the opposite sign.", "A reference has to be non-polar with this model's order of the atoms, which can rule out the usual route, so the disordered alloy's barrier may be far lower. Two orders of one nitride alloy gave us 169 and 404 meV per atom.", "The components add as vectors along the cell's oblique axes, and so aren't projections.", "The reference was relaxed with its symmetry held, and is given with its own axes, origin and order of sites.", "The ideal field comes from the path's steepest slope of the energy against the polarisation, with the whole crystal turning over at once. Real crystals switch at far lower fields, by moving the walls between domains, if they don't break down first.", "Of four far references that were found, DFT was given only the nearest two.", "The remaining notes are on the crystal's structure and ground state.", "The gap in r²SCAN is typically 20 to 30% too narrow, by our tests."], "caution": "Some of these results are doubtful; see the notes after them.", "values": {"spontaneous_polarisation_μC_per_cm2": 121, "switching_barrier_upper_bound_meV_per_atom": 231, "polar_well_depth_upper_bound_meV_per_atom": 70.1, "ideal_switching_field_upper_bound_MV_per_cm": 109, "its_components_along_the_axes_μC_per_cm2": {"a": -138, "c": -66.4}, "quanta_between_branches_μC_per_cm2": {"a": 204, "c": 98.8}, "shifts_along_the_polarisation_Å": {"Sc": 0.53, "Al1": 0.63, "Al2": 0.59, "Al3": 0.55, "N1": 0.0, "N2": 0.11, "N3": -0.1, "N4": -0.01}, "reference_band_gap_eV": 2.17, "reference_energy_above_the_crystal_meV_per_atom": 70.1, "reference_structure": {"space_group": "Cmmm", "cell": {"a": 5.9, "b": 8.319, "c": 2.956}, "sites": [["Sc", "2a", 0, 0, 0], ["Al", "2b", 0.5, 0, 0], ["Al", "4f", 0.25, 0.25, 0.5], ["N", "4h", 0.2644, 0, 0.5], ["N", "4i", 0, 0.2587, 0]]}}, "structure": {"cell": {"a": 11.564, "b": 3.205, "c": 5.596, "beta": 118.94}, "sites": [["Sc", "2a", 0, 0, 0], ["Al", "2a", 0.2402, 0, 0.8994], ["Al", "2a", 0.4946, 0, 0.4882], ["Al", "2a", 0.7479, 0, 0.4151], ["N", "2a", 0.052, 0, 0.6956], ["N", "2a", 0.3007, 0, 0.2941], ["N", "2a", 0.5628, 0, 0.2479], ["N", "2a", 0.7946, 0, 0.7943]], "relaxed_in": "r²SCAN", "starting_structure": "an ordered model of a disordered alloy, made by putting other elements into a structure from the Materials Project or the Crystallography Open Database and relaxing it with the learned potential PET-OMat"}, "ground_state": {"method": "r²SCAN", "program": "dft", "energy_above_hull_meV_per_atom": 157, "magnetic_order": "none"}, "notes_on_the_results": {"notes": ["The shifts of the crystal's sites run from the reference to the crystal, and are measured from the mean of the N atoms. The largest shift in any direction is 0.79 Å, of Al.", "The path has a hump, 46% of the way from the crystal to the reference. It may be far smaller or absent on a better path, and another route could be easier. Without the hump, the barrier would be the reference's own height.", "The path has a gap at every point that was calculated.", "Another reference, in space group I4/mmm, lies 107 meV per atom above the crystal. Its unrelaxed path's barrier is 258 meV per atom. It gives the same polarisation.", "The search went on to far references, which take a large shear, or a shift of over 1.2 Å for some atom or 0.56 Å as a root mean square, but any that DFT was given couldn't be relaxed, or changed too far as it relaxed."]}, "run_times": {"this_property": ["r²SCAN relaxation, 8 runs (8 atoms): from 6 s (120 k-points, 4 steps) to 10 s (96 k-points, 15 steps) on 4 vCPUs (AMD EPYC), summing to 57 s.", "r²SCAN single point, 4 runs (8 atoms): from 4 s (540 k-points) to 7 s (600 k-points) on 4 vCPUs (AMD EPYC), summing to 21 s.", "r²SCAN single point with band energies, 4 runs (8 atoms): from 3 s (128 k-points, bands at 3 k-points) to 6 s (128 k-points, bands at 90 k-points) on 4 vCPUs (AMD EPYC), summing to 19 s.", "r²SCAN single point with Berry-phase polarisation, 6 runs (8 atoms): from 10 s to 31 s (both of those: 10×10×10 k-mesh) on 4 vCPUs (AMD EPYC), summing to 2.2 min.", "r²SCAN single point with Berry-phase polarisation, 8 runs (8 atoms): from 11 s to 21 s (both of those: 864 k-points) on 16 vCPUs (AMD EPYC), summing to 1.9 min.", "The learned potential PET-OMat, screening of polarisation-switching paths (8 atoms, 4 paths): 20 s on 4 vCPUs (AMD EPYC).", "Together these used 47 vCPU-minutes."]}}